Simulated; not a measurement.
{"formula": "FeRu5Ga6", "space_group": "Immm", "property": "magnetic ground state among collinear orders", "method": {"name": "r²SCAN", "program": "dft", "known_error": "On metals of V to Ni other than oxides and halides in our tests, it told rightly whether a magnet has a net moment or is an antiferromagnet in 82 of 96, made strong magnets' net moments 14% too large on average, and gave moments to 13 of 22 that have no magnetic order. Its competing phases and elements may have used any of our builds. Put on one zero, their energies agreed within 0.13 meV per atom in nine of ten, but about one magnetic run in fifty ended in another state."}, "notes": ["The moments are spins alone, and a site's is that within a sphere whose radius is about 0.4 of its atom's shortest bond.", "A label such as Ru1 counts that element's sites, in the structure's order.", "r²SCAN puts the magnetic metals Cr, Fe and Co too low in energy beside many of their compounds, so one that has been made can seem unstable, most of all where that element is among its competing phases.", "Plain r²SCAN's moments in the antiferromagnetic metals that we tested were about right where the measured ones are large, but 1 to 2 μB too high where those are about 2 μB or less. Plain r²SCAN also gives moments, small or large, to many metals that have no magnetic order."], "caution": "Some of these results are doubtful; see the notes after them.", "structure": {"cell": {"a": 4.208, "b": 6.096, "c": 12.669}, "sites": [["Fe", "2a", 0, 0, 0], ["Ru", "2d", 0.5, 0, 0.5], ["Ru", "4i", 0, 0, 0.3294], ["Ru", "4j", 0.5, 0, 0.1502], ["Ga", "4h", 0, 0.2292, 0.5], ["Ga", "8l", 0, 0.2598, 0.1719]], "relaxed_in": "r²SCAN", "starting_structure": "a calculated one from the Alexandria database"}, "values": {"magnetic_order": "antiferromagnetic", "kind_of_order_is_decided_in_this_method": false, "net_moment_μB_per_formula_unit": 0.0, "site_moments_μB": {"Fe": [3.04, -3.04], "Ru1": [0.24, -0.24], "Ru3": [0.17, -0.17]}, "list_of_orders": [{"order": "the ground state's order (spins opposed in none of the Fe–Fe pairs at 4.21 Å, none at 6.10 Å and all at 7.34 Å)", "energy_meV_per_magnetic_atom": -10.3}, {"order": "spins opposed in all of the Fe–Fe pairs at 4.21 Å, none at 6.10 Å and half at 7.34 Å", "energy_meV_per_magnetic_atom": -7.4}, {"order": "parallel spins", "energy_meV_per_magnetic_atom": 0}, {"order": "spins opposed in none of the Fe–Fe pairs at 4.21 Å, all at 6.10 Å and half at 7.34 Å", "energy_meV_per_magnetic_atom": 1.5}]}, "ground_state": {"method": "r²SCAN", "program": "dft", "energy_above_hull_meV_per_atom": 32}, "notes_on_the_results": {"notes": ["By their coarse meshes of k-points, the list's energies can be several meV off.", "The magnetic order is undecided, since the lowest states are too close to rank with confidence. One of them has a net moment of 3.5 μB per formula unit, and the values are for another. Spins are parallel out to 6.10 Å, and opposed in all of the Fe–Fe pairs at 7.34 Å and in none at 7.41 Å. The spins form alternating (001) layers, 6.3 Å apart.", "This is the lowest state found from six collinear starts. The list's distances and energies, per Fe, are from rougher runs with fewer k-points, on the structure relaxed from parallel spins. With the full k-points, and relaxed only where that promised a gain, this state lies 3.4 meV per Fe below parallel spins. Relaxing this order promised next to no gain, so its structure is the one to which the parallel start relaxed. The list leaves out further states, from +7.2 up."]}}